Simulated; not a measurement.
{"formula": "Ba3Pb5", "space_group": "Cmcm", "property": "plasma frequency and Fermi velocity", "method": {"name": "r²SCAN", "program": "The DFT code and BoltzTraP2 26.3.1", "known_error": "In our tests on 28 metals, its plasma frequencies missed the measured ones by 13% in the median and were mostly too high, most of all in the magnets Fe and FeSn, at 1.7 and 2.6 times the measured."}, "notes": ["BoltzTraP2 interpolated the bands from 448 irreducible k-points. The sums over the Fermi surface are at 300 K, without spin–orbit coupling. The plasma frequency is Drude's, unscreened. All electrons are taken to have one mean free path λ, which isn't calculated. Correlations that make electrons heavier are left out."], "structure": {"cell": {"a": 11.305, "b": 9.227, "c": 11.459}, "sites": [["Ba", "4c", 0, 0.1401, 0.25], ["Ba", "8e", 0.2945, 0, 0], ["Pb", "4c", 0, 0.5439, 0.25], ["Pb", "8f", 0, 0.1944, 0.5556], ["Pb", "8g", 0.1984, 0.7872, 0.25]], "relaxed_in": "r²SCAN", "starting_structure": "a measured one from the Crystallography Open Database"}, "values": {"plasma_frequency_eV": 2.18, "rms_fermi_velocity_1e5_m_per_s": 3.55, "resistivity_times_mean_free_path_1e-16_ohm_m2": 39.1, "lowest_plasma_frequency_eV": 1.94, "highest_plasma_frequency_eV": 2.29, "resistivity_times_mean_free_path_along_best_axis_1e-16_ohm_m2": 35.0, "resistivity_times_mean_free_path_along_worst_axis_1e-16_ohm_m2": 47.2}, "ground_state": {"method": "r²SCAN", "program": "dft", "energy_above_hull_meV_per_atom": 5, "magnetic_order": "none"}, "notes_on_the_results": {"notes": ["The plasma frequency is 2.29 eV along c, 2.28 along b and 1.94 along a, with a root mean square of 2.18. On their own k-mesh, these sums have 0.54 states per eV and atom at the Fermi level.", "The resistivity times λ is 35.0 × 10⁻¹⁶ Ω m² along b, 37.1 along c and 47.2 along a, with a harmonic mean of 39.1."]}, "run_times": {"this_property": ["r²SCAN single point with band energies, 7 runs (16 atoms, 96 k-points): from 12 s (bands at 32 k-points) to 1.9 min (bands at 320 k-points) on 16 vCPUs, summing to 6.7 min.", "BoltzTraP2, band interpolation and Boltzmann transport, 4 runs (16 atoms, 5 bands): from 2 s (32 irreducible k-points) to 4 s (448 irreducible k-points) on 4 vCPUs (AMD EPYC), summing to 11 s.", "Together these used 1.8 vCPU-hours."]}}